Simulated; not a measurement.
{"formula": "Si5O(PO4)6", "space_group": "R-3", "property": "point defect", "of": {"defect": "O vacancy", "site": ["O", "18f", 0.0647, 0.2092, 0.9593]}, "method": {"name": "r²SCAN supercell at one k-point, searched from several starting structures in PBEsol, corrected for its size, and set against HSE06's band edges", "program": "VASP 6.6.1, with our DFT code for the band edges and the permittivity, and pydefect 0.10.1 for the correction", "known_error": "Seven anion vacancies' levels were 0.6 eV from measured ones on average; formation energies were 0.5 eV off for Schottky and Frenkel pairs, nearly all in halides, and a like calculation of neutral oxygen vacancies was 0.8 eV off."}, "notes": ["The remaining notes are on the crystal's structure and ground state.", "The gap in r²SCAN is typically 20 to 30% too narrow, by our tests."], "caution": "Some of these results are doubtful; see the notes after them.", "values": {"host_band_gap_eV": 7.84, "stable_charges": [2, 0, -1, -2], "further_charges_may_be_stable": true, "transition_levels": [{"charges": "+2/0", "above_valence_band_eV": 2.71, "below_conduction_band_eV": 5.13}, {"charges": "0/-1", "above_valence_band_eV": 7.13, "below_conduction_band_eV": 0.71}, {"charges": "-1/-2", "above_valence_band_eV": 7.74, "below_conduction_band_eV": 0.1}], "formation_energy_with_fermi_level_at_valence_band_top_eV": {"+2": -3.75, "+1": -0.96, "0": 1.67, "-1": 8.8, "-2": 16.55}, "formation_energy_with_fermi_level_in_mid_gap_eV": 1.67, "growth_for_these_energies": {"favours_the_defect": "most", "chemical_potentials_from_elements_at_0_K_eV": {"O": -3.23}, "in_equilibrium_with": ["elemental P", "solid SiO₂ from the Materials Project"]}, "opposite_growth": {"chemical_potentials_from_elements_at_0_K_eV": {"O": -1.1}, "in_equilibrium_with": ["O₂ gas at 1000 K and 1 bar"], "adds_to_formation_energy_eV": 2.13}, "unpaired_electrons": {"+2": 0, "0": 0, "-1": 1, "-2": 0}, "capture_of_a_carrier": {"charge_before": 2, "captures": "electron", "zero_phonon_line_eV": 5.06, "relaxation_energy_eV": 4.27, "mean_phonon_energy_meV": 19, "huang_rhys_factor": 225.2, "classical_barrier_to_nonradiative_capture_eV": 0.04, "emission_peak_if_radiative_eV": null, "emission_width_at_300_K_eV": null}}, "structure": {"cell": {"a": 7.868, "c": 24.196}, "sites": [["Si", "3a", 0, 0, 0], ["Si", "6c", 0, 0, 0.1799], ["Si", "6c", 0, 0, 0.4342], ["P", "18f", 0.0191, 0.2856, 0.9075], ["O", "3b", 0, 0, 0.5], ["O", "18f", 0.0206, 0.8188, 0.4101], ["O", "18f", 0.0647, 0.2092, 0.9593], ["O", "18f", 0.0804, 0.8742, 0.7783], ["O", "18f", 0.0828, 0.87, 0.1374]], "relaxed_in": "r²SCAN", "starting_structure": "a calculated one from the Materials Project"}, "ground_state": {"method": "r²SCAN", "program": "our DFT code", "energy_above_hull_meV_per_atom": 0, "magnetic_order": "none"}, "notes_on_the_results": {"notes": ["Charges from +2 to −2 were calculated, in a supercell of 108 atoms whose images lie 9.3 Å apart. There, at one mean-value k-point, away from Γ, VASP relaxed 16 defect structures with PBEsol, and then, with r²SCAN, the best at each charge that the defect held. A relaxation stops, often at its first step in the second functional, once it is predicted to gain under 4 meV more in the first or 8 meV in the second, and that gain is counted. One that runs out of steps may have up to 50 meV left. The size correction (after Kumagai and Oba) uses a static permittivity of 5.0 to 5.4 by axis. Of three sites it is on the one that is lowest at a charge of +2, by 1.36 and 4.08 eV in PBEsol. Its other charges were started only there, and on another site its levels may differ. Of the five sites that O has, only three were calculated.", "Aligned by the mean electrostatic potential, HSE06's valence-band top lies 0.90 eV below r²SCAN's, and its conduction-band bottom 0.26 eV above r²SCAN's, whose gap is 6.69 eV with the supercell's settings. Unless it is said below, a deep level stays put while those edges move, so its depth changes by that edge's shift.", "The level (+2/0) takes more than one electron at once, but there the charge +1 lies 0.07 eV higher, so near that a negative U isn't shown.", "At a charge of +2, one P atom nearby moves 1.3 Å away from the site, and then has 4 O at 1.50 to 1.63 Å. At a charge of 0, its nearest P (at first 1.51 Å away) moves about 0.2 Å inwards, and its nearest Si (at first 1.76 Å away) moves by under 0.05 Å on average. At a charge of −1, with one unpaired electron and 46% of the atoms' spin on one Si, its nearest P (at first 1.51 Å away) moves about 0.25 Å inwards, and its nearest Si (at first 1.76 Å away) moves by under 0.05 Å on average. At a charge of −2, its nearest P (at first 1.51 Å away) moves about 0.25 Å inwards, and its nearest Si (at first 1.76 Å away) moves by under 0.05 Å on average.", "At a charge of +2 the defect can capture an electron from the conduction-band bottom, which frees 5.06 eV. The atoms then move, by 9.7 amu^½ Å in mass-weighted distance, and give 4.27 eV to phonons, so the emission peaks at 0.78 eV. Of that relaxation, 0.24 eV is the correction for the cell's size, mostly for the ions' polarisation beyond it. The motion and its forces are only those within the cell. By the forces that set off that motion, the phonons' mean energy is 19 meV, and so the Huang–Rhys factor is 225. That makes the band 0.67 eV wide at half its height in the cold, and 1.13 eV at 300 K. The two states' parabolas cross 0.04 eV up, which is the classical barrier to capture without light. Any error in HSE06's gap passes into these energies. This capture is at the level (+2/+1), 2.79 eV above the valence-band top and 5.06 eV below the conduction-band bottom. That isn't among the levels above, since the state at a charge of +1 misses being stable by 0.07 eV where it comes nearest. In that state, with one unpaired electron and 65% of the atoms' spin on one P and one O, its nearest P (at first 1.51 Å away) moves about 0.15 Å outwards, and its nearest Si (at first 1.76 Å away) moves about 0.25 Å outwards. Stiff modes rule the phonons' mean energy, so the Huang–Rhys factor is a lower bound. By these energies so much of what the capture frees goes to phonons that it would hardly give light, so its peak and width are only for information. The electron is taken from its band's edge, though by this method it first traps itself in this crystal, by 1.28 eV, which would lower the zero-phonon line by as much. In our tests in GaN, this method's emission peaks were 0.15 to 0.9 eV too low.", "That near the conduction-band bottom, and at so high a charge, (−1/−2) may not lie in the gap at all, given the error of the correction for the cell's size.", "O₂ is taken as no richer than at 1000 K and 1 bar, and all else is at 0 K. With the Fermi level less than 1.87 eV above the valence-band top its energy is below zero, so it would form until it had pushed the Fermi level back.", "The level (−1/−2) lies inside r²SCAN's own conduction band, and would leave the gap if it moved with that edge to HSE06's. By this method, the last electron at a charge of −1 and −2 is bound hardly more deeply, if at all, than one that traps itself in the perfect crystal, which gains 1.28 eV with its self-interaction avoided. So it may belong or pass to the host, and those charges may not be stable. Only the nearest neighbours are listed, so longer bonds may be left out. HSE06 often makes so wide a gap too narrow, by a few tenths of an eV or, in the widest, by over 2 eV, so levels may lie further from one edge or both than is given, and one just inside the true gap may be missed. The edges' error also passes into the formation energies of charged states, and of those with a shallow or localised carrier."]}, "run_times": {"this_property": ["Our DFT code, r²SCAN single point (36 atoms, 25 k-points): 10 s on 4 vCPUs (AMD EPYC).", "Our DFT code, HSE06 single point with band energies (36 atoms, 16 k-points, bands at 1 k-point): 66 s on 16 vCPUs (AMD EPYC).", "Our DFT code, r²SCAN single point with band energies (36 atoms, 4×4×4 k-mesh, bands at 4 k-points): 8 s on 16 vCPUs (AMD EPYC).", "Our DFT code, r²SCAN DFPT Γ-point phonons, permittivity and Born charges with their ground state (36 atoms, 25 k-points, further k-points of its own for the field's response): 82 s on 16 vCPUs (AMD EPYC).", "pydefect, finite-size charge corrections, 18 runs: 2 to 4 s each on 4 vCPUs, summing to 45 s.", "Its runs, timed or not, include those on the perfect crystal, and any on an element, but not those behind its hull of competing phases."]}}